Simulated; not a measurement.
{"formula": "TaNbPd2B2", "space_group": "Amm2", "property": "Bader charges", "method": {"name": "r²SCAN, with Bader's analysis of the density", "program": "our DFT code", "known_error": "In our tests on over 100 crystals, our DFT code's and VASP's mean charges of an element differed by 0.01 e in the median, and by about 0.3 e at most, in perchlorates, where our DFT code's match a calculation with all the electrons."}, "notes": ["A Bader charge is not an oxidation state: in a salt it's usually smaller, and in an alloy it also counts how the atoms share the space.", "Our own script averages the atoms' charges, and gives any maximum of the density on a bond between two like atoms of a non-metal or metalloid to those atoms.", "Electrons between the atoms, as in an electride, count as an atom's unless the density has a maximum there.", "The values leave out spin–orbit coupling."], "values": {"mean_charges_e": {"Ta": 1.56, "Nb": 1.45, "Pd": -0.61, "B": -0.89}, "mean_basin_volumes_Å3": {"Ta": 12.2, "Nb": 12.1, "Pd": 16.4, "B": 8.8}}, "structure": {"cell": {"a": 3.103, "b": 3.38, "c": 14.212}, "sites": [["Ta", "2a", 0, 0, 0], ["Nb", "2b", 0.5, 0, 0.1802], ["Pd", "2a", 0, 0, 0.7881], ["Pd", "2b", 0.5, 0, 0.3938], ["B", "2a", 0, 0, 0.6208], ["B", "2b", 0.5, 0, 0.5591]], "relaxed_in": "r²SCAN", "starting_structure": "a calculated one from the Open Quantum Materials Database"}, "ground_state": {"method": "r²SCAN", "program": "our DFT code", "energy_above_hull_meV_per_atom": 10, "magnetic_order": "none"}, "run_times": {"this_property": ["Our DFT code, r²SCAN single point with Bader charges (6 atoms, 1,200 k-points): 34 s on 4 vCPUs (AMD EPYC)."]}}